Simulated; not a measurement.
{"formula": "K2NaTaTe4", "space_group": "I-42m", "property": "Bader charges", "method": {"name": "r²SCAN+rVV10, with Bader's analysis of the density", "program": "our DFT code", "known_error": "In our tests on over 100 crystals, our DFT code's and VASP's mean charges of an element differed by 0.01 e in the median, and by about 0.3 e at most, in perchlorates, where our DFT code's match a calculation with all the electrons."}, "notes": ["A Bader charge is not an oxidation state: in a salt it's usually smaller, and in an alloy it also counts how the atoms share the space.", "Our own script averages the atoms' charges, and gives any maximum of the density on a bond between two like atoms of a non-metal or metalloid to those atoms.", "The values leave out spin–orbit coupling.", "The remaining notes are on the crystal's structure and ground state.", "The gap in r²SCAN+rVV10 is typically 20 to 30% too narrow, by our tests.", "With spin–orbit coupling a gap in r²SCAN+rVV10 is usually too narrow, so it needn't be nearer the real one than the gap without."], "values": {"mean_charges_e": {"K": 0.8, "Na": 0.85, "Ta": 1.47, "Te": -0.98}, "mean_basin_volumes_Å3": {"K": 22.7, "Na": 11.2, "Ta": 18.6, "Te": 52.0}}, "structure": {"cell": {"a": 8.551, "c": 7.748}, "sites": [["K", "4c", 0, 0.5, 0], ["Na", "2a", 0, 0, 0], ["Ta", "2b", 0, 0, 0.5], ["Te", "8i", 0.1753, 0.1753, 0.3003]], "relaxed_in": "r²SCAN+rVV10", "starting_structure": "a calculated one from the Alexandria database"}, "ground_state": {"method": "r²SCAN+rVV10", "program": "our DFT code", "energy_above_hull_meV_per_atom": 16, "magnetic_order": "none"}, "run_times": {"this_property": ["Our DFT code, r²SCAN+rVV10 single point with Bader charges (8 atoms, 144 k-points): 36 s on 4 vCPUs (Intel Xeon)."]}}